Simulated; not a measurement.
{"material": "amorphous SiO₂/largely crystalline HfO₂ with an oxide layer of 75% Ce and 25% V", "family": "dipole layers between amorphous silica and largely crystalline hafnia", "design": {"dopant": "V", "codopant": "Ce", "share": 75}, "added_cations_1e14_per_cm2": {"Ce": 5.44, "V": 1.81}, "method": "Learned potentials made this structure. NEP89 quenched the two films, and PET-MAD relaxed them, and then, with every mass set to 25 u, melted the middle of the stack at 5000 K, held it at 3200 K for 4.5 ps, cooled it to 1400 K in 9 ps and then to 100 K, and relaxed it. r²SCAN at 500 eV (PAW, Γ point, dipole correction) then relaxed it for up to 12 steps, towards 0.12 eV/Å. Atoms tagged 0 stayed where the potentials put them, and those tagged 2 moved as one body. The undoped stacks' and crystalline oxides' values were calculated beforehand in the DFT code, with the same PAW files. A threshold shift is the vacuum step of a blank, which is the same stack with a layer of HfO₂, less this stack's.", "check_against_measurements": "This method missed its check: for six elements, differences between mean shifts were 0.32 V off, where 0.25 was allowed and predicting no change gives 0.44. That supports a large change's direction, and not its size. The other quantities are unchecked. No measured shift was compared for Ce. No measured shift was compared for V.", "limits": "There is no silicon channel, gate metal or fixed charge, and the layer was put at the interface by hand. The potentials have no explicit long-range electrostatics. PET-MAD's energies favour large dipoles more than r²SCAN's do, so it probably exaggerates differences between layers. The slab's free faces can set its gap. The melt's height is fixed by an assumed volume for each oxide, which the added thickness mostly repeats.", "note": "This is one small glass. Its step scatters from glass to glass by 0.6 to 1.2 V, depending on the layer, so only the mean of many is a prediction. A state's shares are as the DFT code divides it among the atoms, and another division would give other shares.", "zero_of_the_shifts": "The blank only adds HfO₂ to HfO₂, which should shift nothing, yet its vacuum step lies 0.26 ± 0.05 V from that of the stack with no layer, for an unknown cause. So the zero of these shifts is unsure by about that much, and those from the blank were mostly more negative than the measured ones.", "threshold_shift_of_all_cells_V": {"mean": -0.461, "standard_error": 0.061, "cells": 122, "mean_from_the_stack_with_no_layer": -0.198}, "r2SCAN": {"vacuum_step_hafnia_less_silica_eV": -1.544, "slab_gap_eV": 1.484, "highest_filled_state_shares": {"Si": 0.0, "O": 0.91, "Hf": 0.05, "Ce": 0.04, "V": 0.0}, "lowest_empty_state_shares": {"Si": 0.0, "O": 0.04, "Hf": 0.0, "Ce": 0.95, "V": 0.0}, "threshold_shift_V": -0.289, "largest_force_left_eV_per_angstrom": 0.101, "dopants": {"Ce": {"effective_coordination_number": 5.14, "oxygen_bond_angstrom": 2.245, "share_of_its_oxygens_on_Si": 0.43, "share_of_its_oxygens_on_Hf": 0.48}, "V": {"effective_coordination_number": 3.83, "oxygen_bond_angstrom": 1.718, "share_of_its_oxygens_on_Si": 0.25, "share_of_its_oxygens_on_Hf": 0.5}}, "Si_O_Si_bridges": 39, "oxygens_on_one_Si": 18, "O_O_bonds": 0}, "structure_from_the_learned_potentials": {"cell_angstrom": [10.5, 10.5, 30.0], "elements": "Si O O O O Si O Si O O O O O O O O Si O O O O Si Si O Si Si Si Si O O O O O O O O O Si O O O Si Si O O O Si O Si Si Si Si O O Si O O O O O O O Si Si O O Si Si O Si O O Hf O O O Hf O O Hf O Hf Hf Hf O O O Hf Hf Hf O O O O O O O O O O O Hf O Hf Hf O O O Hf Hf O Hf O Hf O O O O O Hf Hf O O O O O Hf O O O O Hf Hf O Hf O O O O O O O Hf Hf O O Ce O O Ce O O O O Ce Ce O O O Ce O O O V O O Ce O V", "tags": "1111100110011010000000000111011101111111110010011001101101101011000000012121111111212112121212121221222211211111112122222122211122122111222212221111111111111111111111111", "positions_angstrom": [[1.136, 6.968, 13.642], [4.137, 9.179, 16.537], [10.114, 2.863, 11.623], [4.073, 6.27, 11.04], [4.129, 0.138, 10.509], [8.188, 0.898, 6.974], [1.486, 5.811, 5.325], [2.745, 0.358, 11.304], [1.894, 7.06, 12.196], [5.612, 6.841, 7.321], [10.018, 4.666, 8.584], [8.163, 3.285, 9.944], [1.856, 3.613, 16.734], [2.063, 1.444, 7.945], [8.678, 9.021, 10.618], [3.98, 1.221, 5.996], [5.26, 0.381, 6.567], [0.76, 6.857, 7.64], [5.217, 0.581, 8.168], [10.128, 4.132, 6.078], [8.543, 2.496, 7.301], [6.962, 6.324, 8.12], [1.515, 7.2, 6.234], [6.756, 0.891, 6.162], [4.861, 9.972, 9.276], [2.494, 5.973, 11.17], [9.188, 2.15, 10.519], [8.539, 2.198, 15.528], [9.312, 0.175, 6.0], [2.705, 1.926, 11.692], [8.48, 5.63, 11.336], [2.27, 4.474, 11.727], [3.102, 7.544, 6.448], [1.542, 8.261, 14.534], [5.428, 5.538, 16.596], [2.74, 9.962, 12.616], [6.257, 9.411, 9.877], [10.096, 0.21, 17.388], [1.583, 0.026, 10.211], [10.189, 1.561, 9.379], [6.653, 5.482, 9.48], [0.96, 4.112, 17.946], [1.259, 4.335, 6.038], [4.125, 8.691, 8.583], [1.629, 5.932, 9.814], [7.865, 5.227, 7.255], [2.407, 1.551, 6.315], [6.349, 4.102, 11.7], [10.122, 3.141, 13.212], [0.943, 5.465, 8.461], [9.067, 4.085, 7.333], [7.736, 9.147, 9.288], [9.167, 2.147, 14.02], [0.387, 9.993, 7.864], [8.914, 5.944, 12.886], [6.885, 9.498, 12.945], [1.448, 0.438, 5.619], [8.254, 1.079, 11.328], [1.166, 2.947, 13.623], [7.754, 7.709, 8.553], [10.057, 7.039, 13.17], [8.077, 10.421, 8.319], [7.433, 4.583, 10.601], [2.435, 3.189, 12.647], [0.643, 8.482, 5.681], [5.111, 9.277, 6.242], [0.287, 9.986, 6.241], [4.492, 8.036, 7.126], [2.027, 2.975, 5.581], [0.948, 0.635, 8.865], [1.867, 4.512, 7.541], [9.736, 9.235, 16.734], [8.602, 9.715, 23.137], [6.348, 0.978, 19.091], [4.722, 9.708, 24.623], [6.128, 9.644, 20.818], [2.299, 6.395, 19.034], [6.094, 8.102, 18.813], [4.321, 5.674, 18.85], [4.783, 4.648, 20.472], [3.775, 0.654, 18.778], [4.929, 8.01, 20.539], [0.768, 0.954, 24.234], [4.874, 7.358, 17.317], [7.487, 0.966, 22.853], [8.956, 2.738, 21.045], [9.627, 1.414, 16.427], [6.019, 0.961, 24.247], [9.752, 7.246, 17.532], [3.36, 6.199, 23.142], [1.92, 4.377, 19.3], [1.913, 9.701, 24.661], [8.79, 5.628, 20.729], [4.722, 6.203, 24.624], [0.758, 6.334, 20.562], [1.914, 6.198, 24.661], [4.888, 2.585, 16.088], [7.167, 6.215, 24.675], [1.917, 2.7, 24.66], [10.18, 3.47, 18.692], [4.772, 4.458, 22.659], [0.77, 7.952, 24.238], [4.768, 0.956, 22.662], [0.769, 4.451, 24.237], [2.308, 9.802, 19.082], [5.978, 4.481, 14.376], [4.725, 2.71, 24.616], [4.73, 0.453, 14.561], [10.073, 1.145, 20.584], [10.351, 8.201, 20.55], [9.24, 0.39, 18.786], [4.875, 0.868, 20.475], [1.154, 0.29, 17.775], [0.128, 4.175, 20.611], [10.015, 0.966, 22.65], [4.221, 6.814, 14.078], [10.019, 7.96, 22.654], [4.772, 7.951, 22.664], [9.972, 9.715, 24.608], [6.019, 4.461, 24.249], [8.605, 6.214, 23.142], [6.212, 6.322, 20.724], [7.49, 7.963, 22.857], [7.168, 2.712, 24.669], [7.165, 9.712, 24.666], [7.987, 5.901, 18.002], [7.222, 5.522, 15.74], [8.849, 9.77, 21.038], [2.241, 0.951, 22.846], [9.973, 6.209, 24.615], [7.104, 9.869, 17.15], [8.603, 2.715, 23.138], [3.358, 9.702, 23.144], [0.931, 9.921, 20.556], [7.461, 9.704, 19.235], [1.032, 2.439, 20.893], [10.017, 4.463, 22.653], [2.246, 7.95, 22.852], [7.49, 4.468, 22.858], [2.242, 4.451, 22.847], [4.16, 2.752, 20.861], [9.975, 2.711, 24.61], [6.021, 7.958, 24.251], [3.358, 2.703, 23.139], [6.669, 4.111, 19.68], [8.841, 6.951, 15.819], [7.876, 8.962, 15.212], [8.874, 8.031, 19.186], [3.53, 8.132, 19.019], [3.293, 4.884, 15.615], [6.35, 7.687, 15.788], [0.987, 8.101, 18.699], [2.966, 6.566, 16.945], [3.702, 3.494, 13.615], [3.503, 9.045, 14.38], [5.406, 5.866, 12.687], [9.341, 9.786, 13.315], [7.548, 6.392, 13.663], [9.514, 4.592, 13.519], [5.296, 0.708, 16.954], [3.52, 6.277, 21.055], [0.552, 5.72, 17.705], [8.123, 3.697, 15.957], [8.263, 9.954, 12.099], [7.202, 1.266, 15.326], [1.626, 5.646, 14.449], [5.596, 2.349, 14.058], [3.579, 9.742, 20.978], [7.464, 5.587, 19.659]]}, "structure_after_r2SCAN": {"cell_angstrom": [10.5, 10.5, 30.0], "elements": "Si O O O O Si O Si O O O O O O O O Si O O O O Si Si O Si Si Si Si O O O O O O O O O Si O O O Si Si O O O Si O Si Si Si Si O O Si O O O O O O O Si Si O O Si Si O Si O O Hf O O O Hf O O Hf O Hf Hf Hf O O O Hf Hf Hf O O O O O O O O O O O Hf O Hf Hf O O O Hf Hf O Hf O Hf O O O O O Hf Hf O O O O O Hf O O O O Hf Hf O Hf O O O O O O O Hf Hf O O Ce O O Ce O O O O Ce Ce O O O Ce O O O V O O Ce O V", "tags": "1111100110011010000000000111011101111111110010011001101101101011000000012121111111212112121212121221222211211111112122222122211122122111222212221111111111111111111111111", "positions_angstrom": [[1.085, 6.968, 13.638], [4.061, 9.225, 16.578], [10.112, 2.695, 11.686], [3.96, 5.883, 11.136], [4.138, 0.147, 10.513], [8.188, 0.898, 6.974], [1.486, 5.811, 5.325], [2.768, 0.378, 11.327], [1.87, 7.009, 12.205], [5.612, 6.841, 7.321], [10.018, 4.666, 8.584], [8.202, 3.302, 9.963], [1.661, 3.684, 16.731], [2.063, 1.444, 7.945], [8.7, 9.011, 10.603], [3.98, 1.221, 5.996], [5.26, 0.381, 6.567], [0.76, 6.857, 7.64], [5.217, 0.581, 8.168], [10.128, 4.132, 6.078], [8.543, 2.496, 7.301], [6.962, 6.324, 8.12], [1.515, 7.2, 6.234], [6.756, 0.891, 6.162], [4.861, 9.972, 9.276], [2.357, 5.838, 11.209], [9.179, 2.118, 10.516], [8.46, 2.361, 15.594], [9.312, 0.175, 6.0], [2.834, 1.93, 11.817], [8.448, 5.638, 11.356], [1.84, 4.382, 11.71], [3.102, 7.544, 6.448], [1.499, 8.264, 14.52], [5.357, 5.569, 16.573], [2.758, 9.945, 12.614], [6.254, 9.395, 9.885], [9.999, 0.315, 17.424], [1.59, 0.1, 10.242], [10.176, 1.555, 9.36], [6.653, 5.48, 9.484], [0.812, 4.219, 17.959], [1.259, 4.335, 6.038], [4.125, 8.691, 8.583], [1.618, 5.958, 9.801], [7.865, 5.227, 7.255], [2.407, 1.551, 6.315], [6.356, 4.066, 11.703], [10.109, 3.073, 13.25], [0.943, 5.465, 8.461], [9.067, 4.085, 7.333], [7.738, 9.147, 9.284], [9.045, 2.197, 14.072], [0.387, 9.993, 7.864], [8.902, 5.907, 12.903], [6.971, 9.485, 13.011], [1.448, 0.438, 5.619], [8.188, 1.044, 11.258], [1.154, 2.829, 13.699], [7.754, 7.709, 8.553], [10.006, 7.048, 13.176], [8.077, 10.421, 8.319], [7.429, 4.58, 10.605], [2.352, 3.214, 12.666], [0.643, 8.482, 5.681], [5.111, 9.277, 6.242], [0.287, 9.986, 6.241], [4.492, 8.036, 7.126], [2.027, 2.975, 5.581], [0.948, 0.635, 8.865], [1.867, 4.512, 7.541], [9.669, 9.342, 16.761], [8.513, 9.821, 23.15], [6.242, 1.044, 19.06], [4.632, 9.814, 24.636], [6.04, 9.745, 20.833], [2.204, 6.485, 19.056], [6.004, 8.184, 18.823], [4.258, 5.762, 18.856], [4.72, 4.756, 20.487], [3.694, 0.722, 18.772], [4.831, 8.113, 20.556], [0.678, 1.059, 24.247], [4.798, 7.382, 17.336], [7.398, 1.072, 22.867], [8.861, 2.84, 21.059], [9.521, 1.5, 16.453], [5.93, 1.067, 24.26], [9.674, 7.364, 17.556], [3.27, 6.305, 23.156], [1.817, 4.475, 19.283], [1.823, 9.807, 24.674], [8.704, 5.76, 20.748], [4.632, 6.308, 24.638], [0.676, 6.441, 20.586], [1.825, 6.304, 24.675], [4.515, 2.589, 15.958], [7.078, 6.32, 24.688], [1.827, 2.806, 24.674], [10.039, 3.602, 18.733], [4.682, 4.564, 22.672], [0.68, 8.057, 24.251], [4.678, 1.062, 22.675], [0.679, 4.557, 24.25], [2.215, 9.885, 19.113], [6.012, 4.38, 14.427], [4.635, 2.816, 24.629], [4.806, 0.352, 14.608], [9.987, 1.253, 20.605], [10.255, 8.308, 20.578], [9.128, 0.482, 18.809], [4.787, 0.964, 20.468], [1.046, 0.414, 17.846], [0.032, 4.281, 20.638], [9.925, 1.071, 22.663], [4.209, 6.85, 14.084], [9.93, 8.066, 22.667], [4.682, 8.057, 22.678], [9.882, 9.821, 24.621], [5.929, 4.567, 24.262], [8.516, 6.32, 23.156], [6.133, 6.438, 20.752], [7.4, 8.069, 22.87], [7.078, 2.818, 24.682], [7.075, 9.818, 24.68], [7.898, 6.027, 18.017], [7.187, 5.592, 15.77], [8.751, 9.874, 21.049], [2.152, 1.057, 22.859], [9.884, 6.315, 24.629], [7.037, 9.934, 17.121], [8.514, 2.821, 23.152], [3.268, 9.808, 23.157], [0.838, 10.018, 20.586], [7.364, 9.787, 19.255], [0.943, 2.546, 20.901], [9.927, 4.569, 22.666], [2.156, 8.056, 22.866], [7.4, 4.574, 22.872], [2.152, 4.556, 22.861], [4.113, 2.852, 20.849], [9.886, 2.817, 24.623], [5.931, 8.064, 24.265], [3.268, 2.809, 23.152], [6.593, 4.235, 19.683], [8.772, 7.08, 15.835], [7.8, 9.044, 15.227], [8.782, 8.129, 19.209], [3.44, 8.211, 19.032], [3.184, 4.859, 15.67], [6.273, 7.746, 15.793], [0.901, 8.2, 18.723], [2.893, 6.605, 16.956], [3.654, 3.768, 13.482], [3.482, 9.005, 14.397], [5.365, 5.766, 12.73], [9.455, 9.888, 13.224], [7.54, 6.298, 13.715], [9.591, 4.571, 13.464], [5.167, 0.745, 16.949], [3.441, 6.379, 21.059], [0.45, 5.832, 17.715], [8.245, 3.893, 16.036], [8.314, 9.955, 12.078], [7.035, 1.569, 15.478], [1.567, 5.654, 14.462], [5.446, 2.353, 14.026], [3.484, 9.846, 20.981], [7.381, 5.718, 19.676]]}, "run_times": ["melt and quench of 2 cells with the learned potential PET-MAD, 64 runs (169 atoms): 2,076 to 7,426 s each on 4 vCPUs (AMD EPYC, Intel Xeon).", "r²SCAN relaxation, 126 runs (169 atoms): 527 to 4,284 s each on 16 vCPUs (AMD EPYC, Intel Xeon).", "HSE06 single point, 4 runs (169 atoms): 1,064 to 1,341 s each on 16 vCPUs (AMD EPYC, Intel Xeon).", "r²SCAN relaxation, with no result as it passed its time limit: 21,604 s on 16 vCPUs (Intel Xeon)."]}